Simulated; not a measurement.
{"formula": "Cu3TaTe2S2", "space_group": "Cmm2", "property": "spin–orbit splittings at the band edges", "method": {"name": "r²SCAN with spin–orbit coupling", "program": "dft", "known_error": "In our tests on 11 semiconductors with no atom heavier than tellurium, r²SCAN's split-off energies were typically 5% under the measured ones (in Carrier and Wei, arXiv:cond-mat/0403409), while its gaps are usually too narrow, and its spin splittings have had only one test against measurement (Sakano et al., arXiv:1205.3005)."}, "notes": ["The bands, and so the gap, were made self-consistent with spin–orbit coupling, with no atom moved.", "Coordinates of k are in the reciprocal axes of the conventional cell.", "The remaining notes are on the crystal's structure and ground state.", "r²SCAN puts Cu's and Ag's filled d levels too high, so such a compound's gap is typically 0.6 to 1.1 eV too narrow, and can close."], "values": {"r²SCAN_gap_without_the_coupling_eV": 1.4, "r²SCAN_gap_with_the_coupling_eV": 1.33, "valence_top_at": "near k = (0, 0.98, 0.5)", "conduction_bottom_at": "near k = (0.04, 0, 0.5)", "valence_spin_splitting_meV": 8, "valence_spin_splitting_coefficient_α_eV_Å": 0.24, "conduction_spin_splitting_meV": 31, "conduction_spin_splitting_coefficient_α_eV_Å": 0.48}, "structure": {"cell": {"a": 7.975, "b": 8.298, "c": 5.691}, "sites": [["Cu", "2a", 0, 0, 0], ["Cu", "4c", 0.25, 0.25, 0.4702], ["Ta", "2a", 0, 0, 0.4893], ["Te", "4d", 0.2724, 0, 0.7524], ["S", "4e", 0, 0.2257, 0.2532]], "relaxed_in": "r²SCAN", "starting_structure": "a calculated one, made by putting other elements into a structure from the Materials Project or the Crystallography Open Database and relaxing it with the learned potential PET-OMat"}, "ground_state": {"method": "r²SCAN", "program": "dft", "energy_above_hull_meV_per_atom": 5, "magnetic_order": "none"}, "notes_on_the_results": {"notes": ["Without the coupling, neither edge is a threefold level that lies clear of the other bands, so no split-off energy is given.", "Spins at the valence edge: the band's two branches lie 7.6 meV apart. The edge lies 0.016 Å⁻¹ from the zone-boundary point k = (0, 1, 0.5), where time reversal makes them meet, and 1.8 meV higher than the band there. Near that point they part by 2αk, with a linear coefficient α of 0.24 eV Å along [0 1 0], 0.20 along [1 0 0], and next to nothing at right angles to both. The spins keep mostly to one axis, along [1 0 0]. Their component along it makes up 94% of their squared length, with each direction of k weighted by its splitting squared. But the spin–orbit field that splits the branches keeps less to one axis than the spins do, since they follow it more fully along some axes than along others. The field's share, which is the largest α² over the sum of α² along α's three principal axes, is 60%, and counts as the overall share. Rashba's pattern makes up 74% of the spins' squared length, with the same weights.", "Spins at the conduction edge: the band's two branches lie 31 meV apart. The edge lies 0.033 Å⁻¹ from the zone-boundary point k = (0, 0, 0.5), where time reversal makes them meet, and 8.0 meV lower than the band there. Near that point they part by 2αk, with a linear coefficient α of 0.48 eV Å along [1 0 0], 0.12 along [0 1 0], and next to nothing at right angles to both. The spins keep mostly to one axis, along [0 1 0]. Their component along it makes up 94% of their squared length, with each direction of k weighted by its splitting squared. Rashba's pattern makes up 27% of the spins' squared length, with the same weights."]}, "run_times": {"this_property": ["r²SCAN+SOC single point with band energies (8 atoms, 48 k-points, with a search for the band edges over many further k-points): 31 s on 16 vCPUs (AMD EPYC)."]}}